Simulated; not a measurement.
{"formula": "MnCr2O8", "space_group": "P-3", "property": "phonon spectrum", "method": {"name": "harmonic phonons by finite displacements in r²SCAN+U+rVV10", "program": "The DFT code for the forces and phonopy 4.13 for the interpolation, with our own scripts for the force constants and sums", "known_error": "In our tests of r²SCAN on magnetic insulators, mostly with a U, the highest optical frequency at Γ, without any longitudinal shift, was typically 1% from the measured one and at worst 35% (17 crystals), and the entropy, which lacks the spins' part, up to 22% too low (4)."}, "notes": ["The force constants are from frozen waves at 8 distinct wavevectors, on a superlattice that is at least 13 Å across.", "The LO–TO splitting is from Born charges and ε∞ found by perturbation theory with PBEsol+U, on the crystal as relaxed in PBEsol+U, with a U of 2.8 eV on Cr and 3.9 eV on Mn, so the longitudinal modes and the highest frequency are less sure than the rest.", "The optical frequencies at Γ are without the shift of the longitudinal modes.", "The sums over the modes are given whether or not the crystal survives to each temperature, and leave out anharmonicity, thermal expansion and the spins' part.", "An instability between the calculated wavevectors could be missed, as could a weak one to a uniform strain.", "The Debye temperature is that of a Debye spectrum with the same mean frequency, and can lie far from the usual one, which rests on the sound waves.", "The dispersion's lines are in the reciprocal axes of the conventional cell, and run from Γ up to the wave that doubles the primitive cell. A point with * is interpolated, which is least sure for the lowest branches, and can make a real mode imaginary. At ζ = 0 the longitudinal modes have their shift for that direction.", "The remaining notes are on the crystal's structure and ground state.", "In our tests on oxides, the gap in r²SCAN with a U missed measured ones by 0.5 eV on average, and was about as often too wide as too narrow.", "r²SCAN+U+rVV10 can choose the wrong magnetic order, or give one to a crystal that really has none."], "caution": "The crystal's structure or ground state is in some doubt; see the notes after the results.", "values": {"has_imaginary_modes": false, "highest_frequency_cm-1": 1098, "optical_frequencies_at_gamma_cm-1": [96, 96, 172, 172, 175, 218, 218, 256, 276, 276, 330, 337, 361, 361, 374, 374, 390, 465, 465, 468, 477, 477, 761, 761, 819, 819, 879, 941, 1052, 1081], "highest_longitudinal_frequency_at_gamma_cm-1": 1093, "frequencies_at_zone_boundary_cm-1": {"A": [48, 48, 57, 93, 93, 176, 184, 184, 196, 196, 253, 280, 280, 328, 331, 365, 365, 371, 371, 396, 461, 461, 481, 481, 484, 762, 762, 818, 818, 928, 942, 1081, 1098], "L": [73, 99, 105, 142, 149, 169, 179, 211, 211, 216, 222, 261, 287, 296, 336, 344, 354, 361, 384, 398, 453, 463, 479, 482, 494, 770, 789, 826, 891, 908, 970, 1059, 1067], "M": [77, 110, 110, 139, 152, 158, 177, 207, 215, 220, 223, 264, 283, 296, 330, 343, 353, 363, 382, 401, 452, 459, 481, 482, 504, 770, 788, 827, 902, 907, 975, 1057, 1066]}, "dispersion_cm-1": {"(ζ, 0, 0)": {"ζ = 0": [0, 0, 0, 96, 96, 172, 172, 175, 218, 218, 256, 276, 308, 330, 337, 361, 370, 374, 374, 390, 465, 465, 468, 477, 530, 761, 819, 819, 879, 941, 948, 1052, 1081], "ζ = 1/4": [52, 70, 98, 108, 128, 163, 172, 185, 208, 214, 266, 268, 285, 318, 335, 345, 367, 372, 386, 404, 428, 463, 482, 483, 521, 766, 799, 823, 890, 923, 968, 1053, 1075], "ζ = 1/2": [77, 110, 110, 139, 152, 158, 177, 207, 215, 220, 223, 264, 283, 296, 330, 343, 353, 363, 382, 401, 452, 459, 481, 482, 504, 770, 788, 827, 902, 907, 975, 1057, 1066]}, "(ζ, ζ, 0)": {"ζ = 0": [0, 0, 0, 96, 96, 172, 172, 175, 218, 218, 256, 276, 308, 330, 337, 361, 370, 374, 374, 390, 465, 465, 468, 477, 530, 761, 819, 819, 879, 941, 948, 1052, 1081], "ζ = 1/3*": [61, 134, 134, 152, 152, 160, 188, 188, 201, 227, 237, 237, 285, 313, 313, 345, 372, 372, 374, 405, 405, 473, 489, 499, 499, 788, 797, 797, 906, 906, 976, 1060, 1060], "ζ = 1/2": [77, 110, 110, 139, 152, 158, 177, 207, 215, 220, 223, 264, 283, 296, 330, 343, 353, 363, 382, 401, 452, 459, 481, 482, 504, 770, 788, 827, 902, 907, 975, 1057, 1066]}, "(0, 0, ζ)": {"ζ = 0": [0, 0, 0, 96, 96, 172, 172, 175, 218, 218, 258, 276, 276, 331, 337, 361, 361, 374, 374, 390, 465, 465, 477, 477, 479, 761, 761, 819, 819, 921, 941, 1081, 1093], "ζ = 1/4*": [32, 32, 40, 95, 95, 175, 176, 176, 209, 209, 255, 278, 278, 328, 335, 362, 362, 373, 373, 393, 462, 462, 479, 479, 482, 762, 762, 818, 818, 924, 942, 1081, 1096], "ζ = 1/2": [48, 48, 57, 93, 93, 176, 184, 184, 196, 196, 253, 280, 280, 328, 331, 365, 365, 371, 371, 396, 461, 461, 481, 481, 484, 762, 762, 818, 818, 928, 942, 1081, 1098]}}, "density_of_states": {"bin_width_cm-1": 100, "percent_of_modes": [6, 18, 16, 19, 15, 2, 0, 6, 6, 6, 6]}, "mean_frequency_cm-1": 437, "mean_frequency_by_element_cm-1": {"Mn": 317, "Cr": 438, "O": 452}, "debye_temperature_of_the_mean_frequency_K": 839, "widest_gap_cm-1": 231, "branch_groups": [{"branches": 25, "range_cm-1": [0, 530], "kinetic_energy_percent": {"O": 72, "Cr": 17, "Mn": 12}}, {"branches": 6, "range_cm-1": [761, 976], "kinetic_energy_percent": {"O": 77, "Cr": 22}}, {"branches": 2, "range_cm-1": [1052, 1098], "kinetic_energy_percent": {"O": 73, "Cr": 27}}], "zero_point_energy_meV_per_atom": 81.3, "vibrational_free_energy_meV_per_atom": {"50 K": 81, "100 K": 80, "200 K": 72, "298 K": 57, "600 K": -22, "1000 K": -179}, "vibrational_entropy_J_per_K_mol_atoms": {"50 K": 1.2, "100 K": 4.3, "200 K": 11.4, "298 K": 17.6, "600 K": 31.6, "1000 K": 43.4}, "isochoric_heat_capacity_J_per_K_mol_atoms": {"50 K": 2.5, "100 K": 7.0, "200 K": 13.6, "298 K": 17.4, "600 K": 22.2, "1000 K": 23.8}, "isochoric_specific_heat_at_298_K_J_per_g_K": 0.665, "mean_on_site_force_constant_N_per_m": {"Mn": 403, "Cr": 925, "O": 276}, "rms_displacement_along_one_axis_at_298_K_Å": {"Mn": 0.079, "Cr": 0.08, "O": 0.11}, "rms_displacement_along_one_axis_at_0_K_Å": {"Mn": 0.039, "Cr": 0.039, "O": 0.063}, "rms_displacement_by_axis_at_298_K_Å": {"Mn": {"c": 0.095, "perpendicular to c": 0.069}, "Cr": {"c": 0.088, "perpendicular to c": 0.076}, "O": {"c": 0.118, "perpendicular to c": 0.105}}}, "structure": {"cell": {"a": 4.97, "c": 6.618}, "sites": [["Mn", "1a", 0, 0, 0], ["Cr", "2d", "1/3", "2/3", 0.247], ["O", "2d", "1/3", "2/3", 0.4831], ["O", "6g", 0.0444, 0.325, 0.1658]], "relaxed_in": "r²SCAN+U+rVV10 (U = 1.7 eV on Mn and 1 eV on Cr)", "starting_structure": "a calculated one, made by putting other elements into a structure from the Materials Project or the Crystallography Open Database and relaxing it with the learned potential PET-OMat"}, "ground_state": {"method": "r²SCAN+U+rVV10", "program": "dft", "energy_above_hull_meV_per_atom": 99, "magnetic_order": "ferromagnetic", "kind_of_order_is_decided_in_this_method": false}, "notes_on_the_results": {"notes": ["The zone's boundary is listed only where a wave doubles the cell. The softest mode there has 43% of its kinetic energy on O, 37% on Cr and 21% on Mn, and moves the atoms mostly perpendicular to c.", "The forces are those of its calculated ferromagnetic order at 0 K.", "The remaining notes are on the crystal's structure and ground state.", "The magnetic order is undecided, since the lowest states are too close to rank with confidence."]}, "run_times": {"this_property": ["r²SCAN+U+rVV10 single point, 123 runs (spin-polarised): from 8 s (11 atoms, 192 k-points) to 6.0 min (44 atoms, 48 k-points) on 16 vCPUs, summing to 2.8 h.", "PBEsol+U single point (11 atoms, 81 k-points, spin-polarised): 8 s on 4 vCPUs (AMD EPYC).", "PBEsol+U relaxation, 2 runs (11 atoms, spin-polarised): 10 s (72 k-points, 2 steps) and 26 s (81 k-points, 12 steps) on 4 vCPUs (AMD EPYC).", "PBEsol+U relaxation (11 atoms, 288 k-points, spin-polarised, 2 steps): 9 s on 16 vCPUs (AMD EPYC).", "PBEsol+U single point with band energies, 2 runs (11 atoms, 288 k-points, spin-polarised): 8 s (bands at 69 k-points) and 8 s (bands at 52 k-points) on 16 vCPUs (AMD EPYC).", "PBEsol+U single point with band energies (11 atoms, 288 k-points, bands at 21 k-points, spin-polarised): 21 s on 4 vCPUs (AMD EPYC).", "PBEsol+U DFPT permittivity and Born charges with their ground state (11 atoms, 144 k-points, further k-points of its own for the field's response, spin-polarised): 21 s on 16 vCPUs (AMD EPYC).", "phonopy, phonon spectrum and thermal properties from given force constants (11 atoms): 7 s on 4 vCPUs (AMD EPYC).", "phonopy, phonon density of states from given force constants (11 atoms): 4 s on 4 vCPUs (AMD EPYC).", "phonopy, phonon dispersion from given force constants (11 atoms): 2 s on 4 vCPUs (AMD EPYC).", "Together these used 45 vCPU-hours."]}}